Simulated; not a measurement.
{"property": "core-level binding energies and their shifts (XPS)", "surface": "TiN(111), with a full layer of O in the places of the next N, and H on one O in three", "species": "MoOCl4 (tetrachlorooxomolybdenum), adsorbed whole. Its O is bonded to 1 Ti of the surface; 2 of its Cl are each bonded to 1 Ti of the surface. It accepts 1 hydrogen bond. Within the slab 3 Ti–N bonds opened.", "structure_from": "r²SCAN+rVV10 in our DFT code relaxed it, after a search with a learned potential. It's the lowest structure found in which the adsorbate stays whole, and its reactions, which may lead lower, weren't searched for. In that functional it lies at -2.18 eV from the clean slab and the free adsorbate.", "series": ["Core levels after adsorption of compounds of Mo on TiN(111), with a full layer of O in the places of the next N, and H on one O in three, changing the ligands", "Core levels after adsorption of MoOCl4 on the metals, nitrides and oxides that meet in selective deposition, changing the surface", "Core levels after adsorption of MoOCl4 on TiN(111), changing how the surface is ended"], "slab": "The slab was cut from the bulk crystal, with 7 atomic layers, of which 4 are Ti. The lowest 3 are held at the bulk's places. A held layer of O covers its back. Here its cell has 48 Ti, 36 N, 25 O, 4 H, Mo and 4 Cl in all, on 0.93 nm², which makes 1.08 of the added species per nm². The full, ordered layer is an idealised ending.", "definition": "A binding energy is the energy that takes one electron out of that atom's core shell, with the other electrons relaxed and the nuclei held, as in the main line of an X-ray photoelectron spectrum (XPS). It counts from the Fermi level. For a shift from a gas, the clean face's work function is added. A shift is this line less the other, so that a positive one is a higher binding energy. Its initial-state part is the change in the depth of the shell's Kohn–Sham level without a hole, and its final-state part is the rest, which is negative where the hole is better screened. Satellites, multiplets and vibrations are left out.", "method": "Plane-wave PAW DFT in VASP 6.6.1, in r²SCAN, RPBE and PBEsol, all on that one structure, with a cutoff of 450 eV, real-space projectors, Gaussian smearing of 0.15 eV, a shifted 3×3 mesh, and the Coulomb kernel cut off across the vacuum. The PAW files are Ti_sv, N_GW, O, H, Mo_sv and Cl_GW. Each energy is the difference of two self-consistent total energies, with and without the hole (ΔSCF). The hole is spherical and has no spin, and the rest of the core is frozen. The runs are spin-polarised, with a free moment. The electron goes to the Fermi level. Our own classical correction, for a charge and its mirror image with the calculated dipole, takes out the repulsion of the hole's periodic images. Where a run lost the species' moment, it was started again with a moment held at first and then freed, and the lower state is used, unless that start failed or strongly magnetised the slab. Charges are Bader's, from critic2, and count the hole's own. They're only a rough guide to a shift, since a hole makes its atom's basin swell, and the border between two atoms of one element moves easily. So a species' gain of Bader electrons overstates what the hole draws from the slab, most of all where its atom is bonded to the surface. A bond here is a distance within about 0.4 Å of the sum of two covalent radii.", "scale": "The calculation gives only differences, so each functional is made to match one measured line of each element, which no shift depends on: Mo 3d5/2 at 227.9 eV from the Fermi level in molybdenum (as given by the X-Ray Data Booklet); Cl 2p3/2 at 207.39 eV in HCl gas (as given by Beach, 1985); O 1s at 539.9 eV in H2O gas (as given by Ozaki et al., 2016); Ti 2p3/2 at 453.8 eV from the Fermi level in titanium (as given by the X-Ray Data Booklet); N 1s at 405.52 eV in NH3 gas (as given by Jana and Herbert, 2023).", "known_errors": "Our lab check was on faces of metals, clean and with atoms or small molecules. r²SCAN missed 19 measured shifts of the substrate's own top atoms by 0.07 eV on average, or 20% of their mean size (RPBE by 0.06 eV and PBEsol by 0.06 eV), and by 0.1 at most, and had the right sign in 15 of the 15 of 0.2 eV or more. It missed 34 binding energies by 0.20 eV on average, or 0.05% (RPBE by 0.26 eV and PBEsol by 0.27 eV), and by 0.7 at most. In a change of those from one species or surface to another it missed by 0.29 eV, or 23% of the changes' mean size. That met our own marks. It had no case like this one, with such a species on this sort of substrate, so these values' errors may be larger. A transition metal's own line in a compound is less sure: r²SCAN missed 6 measured shifts of Ti, Cr, Fe and Co between gases by 0.45 eV on average, or 18% (HSE06 by 0.30 eV). The scale of Mo and Ti is set in a metallic crystal, and carries over to other materials less well. On such scales r²SCAN's binding energies of gases were off from measurements by -0.1 to +0.1 eV for Sn, -1.2 to -0.3 eV for Ti, -1.1 to -0.3 eV for Cr, +0.3 to +0.4 eV for Fe and +0.2 to +0.9 eV for Co (at most 0.3%), and no other element was tested. A distance between such a line and another element's has that error too, and shifts between like compounds should be surer. On the molecules by which we chose the PAW files, r²SCAN's shifts differed on average from those of all-electron PySCF, whose whole core relaxes, by 0.17 eV for Mo (3%; 4 molecules; 0.04 eV in the final-state part alone), 0.09 eV for Cl (3%; 7 molecules; 0.03 eV in the final-state part alone), 0.03 eV for O (2%; 8 molecules; 0.05 eV in the final-state part alone), 0.09 eV for Ti (3%; 3 molecules; 0.10 eV in the final-state part alone) and 0.04 eV for N (1%; 8 molecules; 0.02 eV in the final-state part alone). In tests on Al, Cu or Ru, a line moved by 0.02 eV on average and 0.07 at most with the holes twice as far apart, at the same coverage (6 holes, in PBEsol); by 0.01 eV on average and 0.02 at most with a finer k-mesh (6 holes, in PBEsol); by 0.04 eV on average and 0.14 at most with a cutoff of 600 eV and exact projectors (6 holes, in r²SCAN). At the top of a tall species the holes' distance moved one by 0.11 eV. No thicker slab of a metal was tested. No shift of a surface species from a free molecule was checked against measurements, and such a one also has the error of the face's vacuum level. The lines are for this coverage, and include the field of the species in the other cells. In three PBEsol tests outside metals, a quarter of the coverage moved a line by 0.14 to 0.37 eV, or 14 to 27% of the species' change to the vacuum level. A line also depends on its structure: bonds 0.02 Å shorter moved one molecule's Hf 4f by 0.22 eV.", "substrate": {"about": "Its own lines are of a hole in a supercell of 128 atoms of the bulk crystal, at the slab's calculated lattice. The scales' crystals have lattices of their own, so even a pure metal's line can differ a little from the one that sets its scale.", "binding_energy_eV": {"Ti 2p3/2": {"r²SCAN": 454.73, "RPBE": 454.75, "PBEsol": 454.76}, "N 1s": {"r²SCAN": 397.22, "RPBE": 397.22, "PBEsol": 397.43}}, "clean_face's_work_function_eV": {"r²SCAN": 3.48, "RPBE": 3.35, "PBEsol": 3.56}, "work_function_with_the_species_in_r²SCAN_eV": 5.69}, "lines": [{"line": "Mo 3d5/2", "atom": "Mo1", "which_is": "Mo in MoOCl4, bonded to O and 4 Cl", "atoms_like_it_with_itself": 1, "bond_lengths_ang": {"O": [1.87], "Cl": [2.27, 2.29, 2.37, 2.61]}, "height_over_the_clean_face's_outermost_heavy_atom_ang": 3.5, "doubt": "The atom has a moment, so its measured line is split by the hole's spin, and this is only about the mean of those parts.", "binding_energy_eV": {"r²SCAN": 228.92, "RPBE": 228.92, "PBEsol": 228.92}, "shifts": [{"from": "free MoOCl4's Mo bonded to O and 4 Cl", "eV": {"r²SCAN": -7.68, "RPBE": -7.29, "PBEsol": -7.06}, "initial-state_part_in_r²SCAN_eV": -4.61, "final-state_part_in_r²SCAN_eV": -3.07}], "in_r²SCAN": {"bader_charge_without_and_with_the_hole_e": [1.79, 1.47], "species'_gain_of_bader_electrons_with_the_hole": 1.09, "moment_without_and_with_the_hole_muB": [1.02, 1.7], "correction_for_the_hole's_images_already_included_eV": 0.0}}, {"line": "Cl 2p3/2", "atom": "Cl2", "which_is": "Cl in MoOCl4, bonded to Mo, and to Ti of the surface", "atoms_like_it_with_itself": 1, "bond_lengths_ang": {"Mo": [2.61], "surface Ti": [2.39]}, "height_over_the_clean_face's_outermost_heavy_atom_ang": 2.7, "binding_energy_eV": {"r²SCAN": 198.52, "RPBE": 198.52, "PBEsol": 198.58}, "shifts": [{"from": "free MoOCl4's Cl bonded to Mo", "eV": {"r²SCAN": -3.79, "RPBE": -3.81, "PBEsol": -3.68}, "initial-state_part_in_r²SCAN_eV": -2.38, "final-state_part_in_r²SCAN_eV": -1.41}], "in_r²SCAN": {"bader_charge_without_and_with_the_hole_e": [-0.61, 0.01], "species'_gain_of_bader_electrons_with_the_hole": 0.59, "correction_for_the_hole's_images_already_included_eV": -0.05}}, {"line": "Cl 2p3/2", "atom": "Cl3", "which_is": "Cl in MoOCl4, bonded to Mo, and to Ti of the surface", "atoms_like_it_with_itself": 1, "bond_lengths_ang": {"Mo": [2.37], "surface Ti": [2.55]}, "height_over_the_clean_face's_outermost_heavy_atom_ang": 2.6, "binding_energy_eV": {"r²SCAN": 198.94, "RPBE": 198.94, "PBEsol": 199.0}, "shifts": [{"from": "free MoOCl4's Cl bonded to Mo", "eV": {"r²SCAN": -3.37, "RPBE": -3.39, "PBEsol": -3.26}, "initial-state_part_in_r²SCAN_eV": -1.74, "final-state_part_in_r²SCAN_eV": -1.63}], "in_r²SCAN": {"bader_charge_without_and_with_the_hole_e": [-0.56, 0.0], "species'_gain_of_bader_electrons_with_the_hole": 0.68, "correction_for_the_hole's_images_already_included_eV": -0.02}}, {"line": "O 1s", "atom": "O4", "which_is": "O in MoOCl4, bonded to Mo, and to Ti of the surface", "atoms_like_it_with_itself": 1, "bond_lengths_ang": {"Mo": [1.87], "surface Ti": [1.91]}, "hydrogen_bonds": ["accepted from O, 1.61 Å from the H"], "height_over_the_clean_face's_outermost_heavy_atom_ang": 2.0, "binding_energy_eV": {"r²SCAN": 530.15, "RPBE": 530.2, "PBEsol": 530.42}, "shifts": [{"from": "free MoOCl4's O bonded to Mo", "eV": {"r²SCAN": -5.49, "RPBE": -5.37, "PBEsol": -5.14}, "initial-state_part_in_r²SCAN_eV": -3.45, "final-state_part_in_r²SCAN_eV": -2.04}], "in_r²SCAN": {"bader_charge_without_and_with_the_hole_e": [-1.03, -0.71], "species'_gain_of_bader_electrons_with_the_hole": 0.81, "correction_for_the_hole's_images_already_included_eV": 0.0}}, {"line": "Cl 2p3/2", "atom": "Cl5", "which_is": "Cl in MoOCl4, bonded to Mo", "atoms_like_it_with_itself": 2, "bond_lengths_ang": {"Mo": [2.29]}, "height_over_the_clean_face's_outermost_heavy_atom_ang": 4.1, "doubt": "The hole draws much of an electron from the slab, although it lies over 4 Å above the surface. That state may be weak in a spectrum, whose main line would then lie higher.", "binding_energy_eV": {"r²SCAN": 198.0, "RPBE": 198.1, "PBEsol": 198.15}, "shifts": [{"from": "free MoOCl4's Cl bonded to Mo", "eV": {"r²SCAN": -4.3, "RPBE": -4.23, "PBEsol": -4.1}, "initial-state_part_in_r²SCAN_eV": -2.78, "final-state_part_in_r²SCAN_eV": -1.52}], "in_r²SCAN": {"bader_charge_without_and_with_the_hole_e": [-0.52, 0.04], "species'_gain_of_bader_electrons_with_the_hole": 0.79, "range_of_the_like_atoms'_initial-state_shifts_from_this_one_eV": [0.0, 0.25], "correction_for_the_hole's_images_already_included_eV": -0.07}}, {"line": "Ti 2p3/2", "atom": "Ti6", "which_is": "surface Ti bonded to 3 O, and to O and 2 Cl of the species", "atoms_like_it_with_itself": 1, "bond_lengths_ang": {"O": [1.95, 1.98, 2.29], "species O": [1.91], "species Cl": [2.39, 2.55]}, "height_over_the_clean_face's_outermost_heavy_atom_ang": 1.1, "binding_energy_eV": {"r²SCAN": null, "RPBE": null, "PBEsol": null}}], "agreement_of_the_functionals": {"shifts_whose_sign_they_agree_on": 5, "shifts_whose_sign_they_disagree_on": 0, "their_mean_span": "0.29 eV, or 6% of the shifts' mean size"}, "clean_face's_top_atoms'_binding_energies_in_r²SCAN_eV": ["O bonded to H and 3 Ti, 0.0 Å deep: 532.67", "Ti bonded to 3 O and 3 N, 1.1 Å deep: 455.04", "O bonded to 3 Ti, 0.1 Å deep: 530.14", "Ti bonded to 6 N, 3.6 Å deep: 454.60"], "structure": {"about": "In Å, with z along the outward normal. The atoms with lines are numbered, and the rest of the species and the slab's nearest atoms follow.", "cell_ang": [[10.347, 0.0, 0.0], [-5.174, 8.961, 0.0], [0.0, 0.0, 25.0]], "atoms": ["Mo1 0.00 0.00 0.00", "Cl2 -2.43 0.54 -0.79", "Cl3 0.37 2.15 -0.92", "O4 0.06 -1.07 -1.53", "Cl5 2.20 -0.24 0.59", "Ti6 -0.71 0.42 -2.44", "Cl -0.99 -0.71 1.91", "H 0.71 -2.10 -2.58", "O 0.86 0.67 -3.58", "O -1.74 -0.83 -3.58", "O -1.77 2.21 -3.41", "O 0.86 -2.33 -3.55", "H -2.05 2.66 -2.59", "O 0.84 3.65 -3.65", "H 3.38 2.14 -2.56", "O -4.32 0.67 -3.65", "Ti 1.68 -0.75 -4.67", "Ti -0.92 -2.24 -4.67"]}, "run_times": ["the ground state of a slab in VASP, in PBEsol and then RPBE and then r²SCAN (118 atoms): 7,741 s on 16 vCPUs (AMD EPYC).", "a core hole of a slab in VASP, in PBEsol and then RPBE and then r²SCAN, 6 runs (118 atoms): 7,376 to 23,543 s each on 16 vCPUs (AMD EPYC).", "a core hole of a slab in VASP, in r²SCAN and then RPBE and then PBEsol, 2 runs (118 atoms): 6,593 to 15,558 s each on 16 vCPUs (AMD EPYC, Intel Xeon)."]}